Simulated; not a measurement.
{"formula": "KPb2(CO3)2F", "space_group": "P6_3/mmc", "property": "lattice thermal conductivity", "of": {"temperature_K": 300}, "method": {"name": "the phonons' Boltzmann equation by relaxation times, with three-phonon and isotope scattering, and wave-like tunnelling between branches, on forces from r²SCAN+rVV10", "program": "The DFT code and phono3py 4.13, with our own scripts for the force constants", "known_error": "In our tests near 300 K, some in PBEsol, crystals that were too anharmonic for this method or had imaginary modes came out at 0.3 to 4 times the measured value."}, "notes": ["The vibrations are calculated without spin–orbit coupling, which can shift them with such heavy atoms.", "The remaining notes are on the crystal's structure and ground state.", "The gap in r²SCAN+rVV10 is typically 20 to 30% too narrow, by our tests.", "With spin–orbit coupling a gap in r²SCAN+rVV10 is usually too narrow, so it needn't be nearer the real one than the gap without."], "caution": "Some of these results are doubtful; see the notes after them.", "structure": {"cell": {"a": 5.272, "c": 13.755}, "sites": [["K", "2c", "1/3", "2/3", 0.25], ["Pb", "4f", "1/3", "2/3", 0.5803], ["C", "4e", 0, 0, 0.1057], ["O", "12k", 0.141, 0.282, 0.1052], ["F", "2d", "1/3", "2/3", 0.75]], "relaxed_in": "r²SCAN+rVV10", "starting_structure": "a measured one from the Crystallography Open Database"}, "values": {"conductivity_W_per_m_K": null}, "ground_state": {"method": "r²SCAN+rVV10", "program": "dft", "energy_above_hull_meV_per_atom": 0, "magnetic_order": "none"}, "notes_on_the_results": {"notes": ["The conductivity isn't settled, since the fitted force constants give imaginary phonons, among them one of 6i cm⁻¹ at K (in the Brillouin zone of P6_3/mmc), with 40% of its kinetic energy on Pb, 26% on O and 22% on K, which may be the fit's error or a real instability.", "With the imaginary modes simply left out, phono3py gives 1.2 W/(m K) at 300 K, as a mean over directions, with principal values from 0.99 to 1.2. That is by relaxation times and tunnelling, and without four-phonon scattering. It may be far off, and counts as no value. In our test in DFT, five real crystals with modes of up to 110i cm⁻¹ came out at 0.3 to 1.9 times their measured conductivities.", "A separate calculation of its harmonic spectrum, by frozen waves, found no imaginary mode at its own wavevectors."]}, "run_times": {"this_property": ["Drawing of randomly displaced supercells: 2 s on 4 vCPUs (AMD EPYC).", "r²SCAN+rVV10 single point, 50 runs: from 7 s (72 atoms, 3 k-points) to 37 s (120 atoms, 2×2×2 k-mesh) on 16 vCPUs (AMD EPYC), summing to 11 min.", "r²SCAN DFPT permittivity and Born charges with their ground state (24 atoms, 50 k-points, further k-points of its own for the field's response): 15 s on 16 vCPUs (AMD EPYC).", "phono3py, harmonic phonons, after a fit of force constants to given forces (24 atoms, 243 q-points): 43 s on 16 vCPUs (AMD EPYC).", "phono3py, phonon Boltzmann transport by relaxation times with three-phonon scattering, after a fit of force constants to given forces (24 atoms, 243 q-points): 74 s on 16 vCPUs (Intel Xeon).", "Together these used 3.6 vCPU-hours."]}}